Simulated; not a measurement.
{"molecule": "C(OH)", "what": "The cross section and rate for the ionisation of hydroxocarbon by electrons, with its polarisability, in the gas", "formula": "CHO", "ligands": {"OH": "hydroxo"}, "about": "Each species is calculated as one molecule in vacuum, in its lowest form found. Molecules are chosen to fill series, and some have never been made.", "series": ["The ions of M(OH), in the gas", "The ions of CX, in the gas"], "method": {"structure": "The lowest form found of the neutral, a doublet, from starts that the learned potential OrbMol-v2 proposed. It was relaxed in ωB97X-D3(BJ), in PySCF.", "cross_section": "The binary-encounter-Bethe (BEB) model of Kim and Rudd (Phys. Rev. A 50, 3954), a formula with no fitted constant, on the binding and kinetic energies of Hartree–Fock orbitals from PySCF 2.15.1. Those are in def2-TZVP. The level with the largest share (100%) of the orbital that ωB97X-D3(BJ)'s ion lacks is moved to ωB97M-V's vertical ionisation energy, as is any that lies above that, and the others keep Hartree–Fock's energies, which are often too deep. The rates depend strongly on those levels, so they're rougher than the peak. It's the total over all the ions that a collision gives, but leaves out excitation followed by autoionisation. Orbitals of like energies are listed together.", "on_G₀W₀'s_levels": "The same sum, on ωB97X-D3(BJ)'s orbitals in that basis, with their binding energies from PySCF's G₀W₀ (density-fitted, by analytic continuation), and with no level moved. Each estimates a band of the photoelectron spectrum, without spin–orbit coupling, though beyond about 20 eV a real band often breaks up into satellites. Levels that DFT puts deeper than 40 eV only keep DFT's energies, and are marked so. A level's make-up is Löwdin's, in the free atoms' orbitals. Each spin has levels of its own, which only roughly stand for the ion's multiplets.", "dipole_and_polarisability": "ωB97M-V without its VV10 term, in PySCF, with all electrons in x2c-TZVPPall and diffuse functions. The polarisability is the electronic part alone, from the dipole in small static fields."}, "checks_against_measurements": ["On 13 measured peak cross sections of main-group molecules (etchants, CO2 and halides of Si, Ga, Ge and Sn), BEB on Hartree–Fock's levels is off by a mean of 1.54 Å² (20.6%), and it misses the limits that were set beforehand (20% in values, 50% in their differences, and 85% of those with the right sign). Its mean signed error is -9.8%, and its largest is 3.71 Å². Its differences between related molecules are 38% off, and 10 of the 11 that are clearly not zero have the right sign. On those 13, BEB on G₀W₀'s levels is off by 22.7%, and misses the limits too. On 7 more (alcohols, oxides of nitrogen and C2H2), which are too few to judge, the two are off by 12.5% and 20.6%, or 16.1% and 19.5% with a rough value for SiMe4.", "The rates, and the cross sections away from the peak, aren't checked.", "On 240 measured photoelectron bands up to 20 eV, of 50 small closed-shell molecules with no metal (matched in order), G₀W₀ is off by a mean of 0.24 eV (1.6%) and at most 1.0 eV, which passes the limit of 3% that was set beforehand. On 58 measured first bands of closed shells, many with heavy atoms, G₀W₀ is off by a mean of 0.15 eV (1.3%) and at most 0.5 eV, which passes the limit of 3% that was set beforehand. Radicals' aren't checked.", "On 16 measured polarisabilities (of hydrides, halides, three metallocenes and OsO4), ωB97M-V is off by a mean of 0.31 Å³ (3.6%), which passes the limit of 6% that was set beforehand, as do its trends. It had no case like this one, so this counts as unchecked."], "vertical_ionisation_energy_eV": {"ωB97M-V": 8.5, "PBE0-D3(BJ)": 8.8, "r²SCAN-D4": 8.83, "B2GP-PLYP-D3(BJ)": 8.61, "CCSD(T)": 8.46}, "Hartree–Fock_orbitals_[binding_eV,kinetic_eV,electrons]": [[9.7, 42.9, 1, "moved to the ionisation energy"], [12.8, 40.7, 1], [14.6, 45.7, 1], [16.8, 56.7, 2], [18.2, 59.8, 1], [19.7, 56.8, 1], [23.6, 56.7, 1], [24.7, 55.6, 1], [40.2, 73.0, 2], [307.7, 436.4, 2], [562.1, 794.4, 2]], "BEB_cross_section_Å²": {"10 eV": 0.122, "12 eV": 0.284, "15 eV": 0.563, "20 eV": 1.16, "30 eV": 2.24, "50 eV": 3.25, "70 eV": 3.56, "100 eV": 3.58, "200 eV": 2.99, "500 eV": 1.83, "1000 eV": 1.13}, "its_peak": {"eV": 86, "Å²": 3.61}, "BEB_rate_coefficient_for_Maxwellian_electrons_m³_per_s": {"kT = 2 eV": {"value": 1.4e-16, "with_the_methods'_highest_and_lowest_ionisation_energies": [1.2e-16, 1.5e-16]}, "kT = 3 eV": {"value": 8.8e-16, "with_the_methods'_highest_and_lowest_ionisation_energies": [7.7e-16, 8.9e-16]}, "kT = 5 eV": {"value": 4.8e-15, "with_the_methods'_highest_and_lowest_ionisation_energies": [4.4e-15, 4.8e-15]}, "kT = 10 eV": {"value": 2.3e-14, "with_the_methods'_highest_and_lowest_ionisation_energies": [2.2e-14, 2.4e-14]}}, "on_G₀W₀'s_levels": {"G₀W₀_levels_[binding_eV,kinetic_eV,electrons,make-up]": [[8.6, 42.2, 1, "82% C 2p"], [12.4, 43.3, 1, "54% C 2s, 31% C 2p"], [13.6, 46.1, 1, "50% C 2s, 31% C 2p"], [16.0, 57.3, 2, "82% O 2p"], [17.1, 61.0, 1, "75% O 2p"], [17.9, 59.6, 1, "69% O 2p"], [22.5, 57.3, 1, "66% O 2p"], [23.0, 56.7, 1, "62% O 2p"], [35.2, 73.9, 2, "64% O 2s"], [281.7, 435.7, 2, "100% C 1s", "DFT's"], [525.8, 793.8, 2, "100% O 1s", "DFT's"]], "BEB_cross_section_Å²": {"10 eV": 0.111, "12 eV": 0.27, "15 eV": 0.595, "20 eV": 1.29, "30 eV": 2.44, "50 eV": 3.51, "70 eV": 3.83, "100 eV": 3.84, "200 eV": 3.19, "500 eV": 1.95, "1000 eV": 1.2}, "its_peak": {"eV": 84, "Å²": 3.87}, "BEB_rate_coefficient_for_Maxwellian_electrons_m³_per_s": {"kT = 2 eV": 1.4e-16, "kT = 3 eV": 9.1e-16, "kT = 5 eV": 5.1e-15, "kT = 10 eV": 2.5e-14}, "agreement": "Its first level, at 8.61 eV, is 1% above ωB97M-V's vertical ionisation energy. Its peak is 7% above that on Hartree–Fock's levels, and its rate at kT = 3 eV is 3% above theirs."}, "in_ωB97M-V": {"dipole_moment_D": 2.74, "mean_polarisability_Å³": 2.86}, "atoms_in_ωB97X-D3(BJ)_Å": "C 0.000 0.000 0.000; O -0.574 0.186 -1.120; H -0.105 0.819 -1.705", "run_times": ["ωB97X-D3(BJ) relaxations of a neutral species, with its vibrations, and its single points in four functionals and with spin–orbit coupling, and its ions at that structure, its Hartree–Fock orbitals and its dipole in small fields, in PySCF (3 atoms): 39 s on 4 vCPUs (AMD EPYC).", "ωB97X-D3(BJ) single points of a neutral and its cation, with the neutral's Hartree–Fock orbitals and G0W0 levels, in PySCF (3 atoms): 7 s on 4 vCPUs (AMD EPYC)."]}